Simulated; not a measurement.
{"material": "amorphous Si₄₀Al₃₁Hf₂₉ oxynitride with 39% N", "nominal_atomic_percent": {"Al": 12.19, "Hf": 11.4, "N": 23.67, "O": 37.02, "Si": 15.72}, "how_its_cells_were_made": "The learned potential PET-MAD-S 1.6 cooled 6 melts of about 100 atoms (starting temperature 3900 to 4400 K) at 86 to 97 K/ps, with its pressure corrected to DFT's, to 45% of their starting temperature, and then to 300 K in a few ps. VASP, in r²SCAN+rVV10 without spin, then relaxed each glass's atoms and volume at 0 K. Springs kept the hot anions from pairing. So fast a quench leaves more disorder than a real glass has, and the composition may really crystallise or unmix.", "cell": "Number 1 of 6. One cell's values scatter about the glass's.", "atoms_in_the_cell": {"Al": 12, "Hf": 12, "N": 24, "O": 38, "Si": 16}, "structure": {"method": "A learned potential's quench, last relaxed in r²SCAN+rVV10 by our DFT code.", "cubic_cell_side_angstrom": 10.697, "positions_angstrom": {"Al": [[0.79, 9.38, 9.16], [3.15, 9.09, 6.1], [1.7, 1.17, 2.55], [6.27, 8.59, 7.43], [4.05, 8.55, 9.68], [10.24, 7.03, 3.97], [7.64, 2.8, 5.21], [2.94, 3.81, 8.4], [2.32, 9.79, 0.55], [1.79, 5.23, 6.01], [3.61, 6.57, 1.13], [8.44, 6.89, 1.44]], "Hf": [[0.35, 4.06, 3.89], [9.75, 1.0, 9.87], [4.5, 2.47, 0.56], [2.34, 1.42, 5.95], [8.48, 10.58, 7.19], [0.11, 9.92, 4.77], [10.28, 4.75, 8.58], [8.91, 1.48, 2.76], [1.48, 3.4, 0.44], [10.02, 9.42, 1.69], [6.69, 10.14, 4.35], [3.99, 9.1, 2.92]], "N": [[10.45, 4.77, 0.08], [2.66, 9.94, 9.36], [5.81, 6.85, 6.94], [4.75, 2.18, 5.52], [3.72, 6.88, 8.95], [1.65, 5.21, 7.93], [6.14, 3.27, 10.34], [4.26, 8.34, 4.87], [2.68, 2.05, 7.98], [6.42, 10.28, 6.43], [4.41, 4.52, 7.53], [3.91, 10.69, 7.07], [8.66, 3.25, 9.45], [10.68, 0.46, 3.05], [6.05, 2.23, 7.64], [9.38, 3.07, 4.53], [4.96, 0.16, 3.67], [7.52, 0.77, 9.2], [5.7, 9.15, 9.08], [10.15, 10.38, 8.32], [1.98, 10.21, 5.33], [7.76, 5.37, 0.66], [0.5, 9.98, 0.21], [3.62, 8.41, 0.77]], "O": [[0.39, 5.78, 5.03], [0.11, 5.68, 2.63], [6.16, 5.75, 9.26], [6.61, 4.2, 5.88], [8.81, 10.34, 5.24], [10.32, 3.57, 7.09], [2.6, 1.69, 0.98], [4.86, 2.65, 2.51], [3.24, 5.68, 5.19], [10.18, 7.35, 0.86], [6.19, 10.55, 0.73], [2.26, 7.75, 6.88], [0.52, 2.37, 9.85], [2.79, 1.75, 3.86], [5.71, 6.06, 4.34], [6.06, 8.71, 2.68], [8.1, 6.34, 5.64], [2.48, 10.26, 2.26], [0.26, 1.23, 5.93], [8.01, 10.18, 2.73], [10.05, 8.0, 5.62], [8.0, 8.52, 0.79], [8.92, 3.09, 1.61], [8.71, 7.23, 3.11], [8.46, 1.94, 6.6], [0.98, 2.95, 2.35], [8.08, 8.48, 7.31], [1.99, 5.76, 0.85], [4.69, 0.92, 9.74], [1.6, 3.53, 5.36], [3.65, 6.89, 2.88], [9.02, 0.52, 0.93], [3.23, 3.7, 10.18], [0.34, 8.5, 3.29], [4.92, 5.41, 0.87], [7.22, 1.54, 4.08], [1.03, 7.63, 9.16], [9.51, 6.33, 7.82]], "Si": [[8.83, 4.07, 0.32], [0.4, 6.03, 1.05], [4.18, 6.7, 4.42], [6.22, 4.99, 10.7], [3.34, 0.6, 8.59], [7.01, 9.47, 1.62], [5.33, 0.87, 6.69], [7.09, 2.48, 9.11], [9.94, 2.45, 6.05], [2.15, 6.89, 8.26], [9.0, 7.29, 6.63], [6.13, 10.6, 9.77], [5.28, 3.4, 6.68], [4.44, 1.74, 3.8], [6.54, 5.96, 5.7], [4.98, 6.01, 8.17]]}}, "density": {"method": "The volume that VASP's r²SCAN+rVV10 gave after the learned potential's quench.", "known_error": "It was 4% from the measured density (root mean square) in 45 oxide glasses and dense films.", "g_per_cm3": 5.24}, "thermal_conductivity": {"method": "Calculated by the harmonic theory of Allen and Feldman, in r²SCAN+rVV10 without spin, by our plane-wave PAW DFT code. That relaxed the cell's atoms again at its volume, to 0.003 eV/Å, and found its force constants by perturbation theory, at 500 eV and Γ. They were interpolated to 4×4×4 wavevectors, with the long-ranged forces of the Born charges. A mode's diffusivity sums its couplings to the others by the heat flux, and we gave that sum's delta function a Gaussian's standard deviation of 1.5 meV, which is four spacings of the lower half of the modes. The modes have Bose–Einstein statistics, and the structure is frozen at every temperature. Anharmonicity, the long free paths of sound waves, any electrons' heat and a film's interfaces are left out.", "known_error": "It usually reads low, and it failed its check on films. For about 55 bulk oxide glasses at room temperature, it gave a median 0.8 of the measured value, and 0.65 to 1.1 for eight in ten. About a quarter of those were measured as diffusivities, which we multiplied by our own heat capacities. For 19 oxide and nitride films the median was 0.8 too, but that range was 0.5 to 1.6, and it predicted the changes between one laboratory's films no better than assuming none. In–Zn and In–Ga–Zn oxides read 0.45 to 0.75, and no oxide of Hf or Zr could be checked. Other temperatures are nearly unchecked, and the cold values can be much lower still, as Si₃N₄'s was at 100 K.", "at_300_k_w_per_m_k": 0.839, "along_x_y_and_z_at_300_k_w_per_m_k": [0.833, 0.897, 0.786], "by_temperature_w_per_m_k": {"100 K": 0.34, "150 K": 0.515, "200 K": 0.653, "250 K": 0.759, "300 K": 0.839, "400 K": 0.946, "500 K": 1.01, "600 K": 1.05}}, "dielectric_response": {"method": "Perturbation theory in r²SCAN+rVV10 by our DFT code, on a shifted 2×2×2 mesh, with the ions' part from the harmonic modes at Γ. One soft mode can dominate that part in a cell.", "known_error": "These weren't themselves checked against measurements. In 356 oxide cells both constants were a median 2% above those of a method in VASP, whose static constant erred by about 25% against measured oxides. That one was 1.6 to 1.8 times too high for five of nine films with much La or Zr, and only 0.4 to 0.6 of the four highest measured constants, those of Nb₂O₅, SrTa₂O₆, LaLuO₃ and a bismuth borate.", "electronic_dielectric_constant": 3.84, "static_dielectric_constant": 11.1, "mean_born_charges_e": {"Al": 2.86, "Hf": 4.48, "N": -2.51, "O": -2.11, "Si": 3.28}}, "run_times": ["r²SCAN+rVV10 relaxation, perturbation theory with a field and Allen–Feldman sums in our DFT code (102 atoms): 487 s on 16 vCPUs (AMD EPYC)."]}